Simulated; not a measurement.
{"formula": "CoFeSbO6", "space_group": "P-31c", "property": "refractive index and optical absorption", "method": {"name": "r²SCAN+U by independent particles, moved to HSE06's gap, without excitons, local fields, phonons or spin–orbit coupling", "program": "dft", "known_error": "We have no test on magnets, and in our tests on 54 other crystals with direct gaps over 1.2 eV, it missed the refractive index measured below the gap by 3% on average."}, "notes": ["The onsets share the error of HSE06's gap. In our tests on 44 magnetic insulators of 3d metals, HSE06 missed the measured gap, mostly an edge of absorption, by 0.7 eV on average, and was usually too wide.", "The remaining notes are on the crystal's structure and ground state.", "In our tests on oxides, the gap in r²SCAN with a U missed measured ones by 0.5 eV on average, and was about as often too wide as too narrow.", "r²SCAN+U can choose the wrong magnetic order, or give one to a crystal that really has none."], "caution": "Some of these results are doubtful; see the notes after them.", "values": {"refractive_index_at_long_wavelengths": 2.54, "electronic_permittivity": 6.48, "refractive_index_at_589_nm": 2.96, "refractive_index_at_589_nm_by_polarisation": {"across c": 2.98, "along c": 2.92}, "birefringence_at_long_wavelengths": 0.119, "birefringence_at_589_nm": 0.058, "abbe_number": null, "onset_of_direct_absorption_at_1_per_μm_eV": 1.99, "onset_above_band_gap_eV": 0.05, "onset_of_direct_absorption_at_10_per_μm_eV": 2.46, "direct_absorption_at_589_nm_per_μm": 2.5, "efficiency_of_an_ideal_solar_cell_0.5_μm_thick_by_direct_absorption_percent": 22.3}, "structure": {"cell": {"a": 4.953, "c": 8.68}, "sites": [["Co", "2c", "1/3", "2/3", 0.25], ["Fe", "2b", 0, 0, 0], ["Sb", "2d", "2/3", "1/3", 0.25], ["O", "12i", 0.0165, 0.3528, 0.1306]], "relaxed_in": "r²SCAN+U (U = 2.3 eV on Co and 2.5 eV on Fe)", "starting_structure": "a calculated one from the Alexandria database"}, "ground_state": {"method": "r²SCAN+U", "program": "dft", "energy_above_hull_meV_per_atom": 117, "magnetic_order": "ferromagnetic"}, "notes_on_the_results": {"notes": ["Every transition is moved up by 1.00 eV, which makes the least direct gap 1.94 eV, as in HSE06. That is also its band gap.", "The transition across r²SCAN+U's least direct gap, at Γ, is weak: its Kane energy 2|p|²/m is 0.35 eV, as a mean over polarisations (0.53 across c and 0.00 along c). That is summed over the 2 transitions within about 0.03 eV of the lowest. The first transition at that point whose mean Kane energy is 1 eV or more lies 1.53 eV higher.", "The polarisations' onsets lie close together: their spread, from where one reaches 1 per μm to where all do, is 0.04 eV.", "Up to 9 eV, the mean ε₂, smoothed by 0.1 eV, has peaks of 2.7 at 2.6 eV, 8.1 at 3.7 eV and 5.7 at 6.1 eV.", "Light of 589 nm lies above the direct gap, so the index there is the real part of a complex one, which we haven't tested and which can change fast with the wavelength. The mean index rises by 0.1511 from 656 to 486 nm, for an Abbe number of 13.0, which doesn't count, since the crystal absorbs at or near those wavelengths.", "Sunlight (AM1.5G) offers 15.9 mA/cm² above the band gap of 1.94 eV, of which a film 500 nm thick on a mirror, with no reflection at its front, absorbs 14.8. With only the radiative loss of a perfect absorber with that gap, a film's efficiency would be 22.3%. That is as uncertain as the absorption near the edge.", "The shift exceeds the gap that it corrects, so the strength of the absorption near the edge is uncertain. Where that absorption is strong, the index is uncertain too, even at long wavelengths. In a magnet one shift for all transitions is crude, and those within an ion's own shell, which colour many such crystals, are missing. If p, d or f levels of Sb form a band edge, spin–orbit coupling mixes them, which can brighten a weak or forbidden transition, though not one that parity forbids."]}, "run_times": {"this_property": ["HSE06 single point with band energies (18 atoms, 48 k-points, bands at 2 k-points, spin-polarised): 58 s on 16 vCPUs (AMD EPYC).", "r²SCAN+U single point with independent-particle optics (18 atoms, 320 k-points, 155 bands, k·p interpolation between the k-points, spin-polarised): 41 s on 16 vCPUs (AMD EPYC).", "r²SCAN+U single point with independent-particle optics (18 atoms, 320 k-points, 1 k-point for the optics, 43 empty bands, spin-polarised): 32 s on 16 vCPUs (AMD EPYC).", "Together these used 35 vCPU-minutes."]}}